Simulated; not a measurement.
{"formula": "Tl2PbIn2Cl6", "space_group": "C2/m", "property": "band gap", "method": {"name": "HSE06, without phonons or spin–orbit coupling, but for the values that name the coupling", "program": "dft", "known_error": "In our tests on ten halides of Tl or Pb, HSE06 without spin–orbit coupling missed the measured gap by 0.3 eV on average, either way."}, "notes": ["The change that spin–orbit coupling makes to the gap is from HSE06 made self-consistent with it.", "In our tests on five halides of Tl or Pb, HSE06's gap with the coupling was 0.4 to 1.0 eV narrower than the measured one.", "Coordinates of k are in the reciprocal axes of the conventional cell."], "structure": {"cell": {"a": 8.103, "b": 12.028, "c": 7.674, "beta": 103.71}, "sites": [["Tl", "4g", 0, 0.195, 0], ["Pb", "2c", 0, 0, 0.5], ["In", "4h", 0, 0.3593, 0.5], ["Cl", "4i", 0.1858, 0, 0.2193], ["Cl", "8j", 0.2093, 0.1735, 0.7001]], "relaxed_in": "r²SCAN+rVV10", "starting_structure": "a calculated one from the Alexandria database"}, "values": {"band_gap_eV": 2.65, "gap_type": "direct", "valence_top_at": "Γ", "conduction_bottom_at": "Γ", "least_direct_gap_eV": 2.65, "band_gap_with_spin_orbit_eV": 2.36, "gap_type_with_spin_orbit": "indirect", "least_direct_gap_with_spin_orbit_eV": 2.51}, "ground_state": {"method": "r²SCAN+rVV10", "program": "dft", "energy_above_hull_meV_per_atom": 81, "band_gap_eV": 2.17, "band_gap_with_spin_orbit_eV": 1.89, "magnetic_order": "none"}, "notes_on_the_results": {"notes": ["The valence bands are as high at a point near k = (0.1, 0, 0.24), to within 0.01 eV."]}, "run_times": {"this_property": ["HSE06 single point with band energies, 2 runs (11 atoms): 15 s (12 k-points, bands at 2 k-points) and 29 s (24 k-points, bands at 5 k-points) on 16 vCPUs (Intel Xeon).", "HSE06+SOC single point with band energies (11 atoms, 12 k-points, bands at 2 k-points): 94 s on 16 vCPUs (Intel Xeon).", "Together these used 37 vCPU-minutes."]}}